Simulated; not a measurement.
{"material": "amorphous Si₅₁Al₄₉ oxide", "family": "silicate glasses and oxynitrides", "design": {"base": "Si", "second": "Al", "second_percent": 49, "third": null, "third_percent": 0, "fourth": null, "fourth_percent": 0, "nitrogen": 0}, "nominal_atomic_percent": {"Al": 17.79, "O": 63.7, "Si": 18.51}, "method": "One cell of this glass, which learned potentials quenched from the melt and DFT then relaxed. One cell's values scatter about the glass's. Springs kept the hot anions from pairing. So fast a quench leaves more disorder than a real glass has, and the composition may really crystallise or unmix. VASP then calculated the cells in r²SCAN+rVV10 at one k-point, without spin. A cell counts as relaxed if no force is over 0.15 eV/Å. A learned potential proposes how the ions follow a strain or a field, and directions in which it slides are pinned. That can leave one cell's modulus a fifth too high. The moduli are Voigt's averages, an upper bound. Neighbours are counted within 1.32 times the cation's usual distance to its three nearest anions, and their means are over the cations. The mean bond length averages each kind of bond's median. The formation energy is from the elements' crystals and molecules, whose runs had their own cutoff and k-meshes, with no correction. The electrons' responses are plain r²SCAN's. The spectrum is of independent electrons on a finer mesh, with the empty bands raised by HSE06's shift. Tauc's line is fitted where α is 30,000 to 200,000 per cm, and no gap is given where it ends well below the cells' lowest transitions. The index is at 633 nm, from ε∞ in a finite field, with that spectrum's dispersion.", "check_against_measurements": {"summary": "Against measurements on dense films and bulk glasses of oxides and oxynitrides, this method's mean error, and its root-mean-square error in a change, were: density 1% low and 5% (45 cases); Young's modulus 18% low and 21% (29 cases); index 1% high and 3% (34 cases); dielectric constant κ 3% low and 37% (76 cases); Tauc gap 13% low and 23% (31 cases, and 1 with no value). Over amorphous materials of all sorts, they were 1% high and 2% for 50 bond lengths, and 1% high and 13% for 53 coordination numbers. No formation energy or thermal conductivity was compared.", "properties": {"density": {"bar": "met", "least_change_taken_as_resolved": "12%"}, "Young's modulus": {"bar": "missed, with an error in a change of 21% (23% among films), against a bar of 11% and 64% for predicting no change", "least_change_taken_as_resolved": "26%"}, "refractive index": {"bar": "missed, with an error in a change of 4.1% among films, against a bar of 3.5% and 19% for predicting no change", "least_change_taken_as_resolved": "7%"}, "dielectric constant κ": {"bar": "missed, with an error in a change of 37% (45% among films), against a bar of 15% and 90% for predicting no change", "least_change_taken_as_resolved": "57%"}, "Tauc gap": {"bar": "missed, with an error in a change of 23%, against a bar of 9% and 39% for predicting no change", "least_change_taken_as_resolved": "26%"}, "mean bond length": {"bar": "missed, with an error in a change of 2.7% among films, against a bar of 2% and 22% for predicting no change", "least_change_taken_as_resolved": "4%"}, "mean coordination number": {"bar": "missed, with an error in a change of 13% (15% among films), against a bar of 10% and 69% for predicting no change", "least_change_taken_as_resolved": "17%"}}}, "atoms_in_the_cell": {"Al": 18, "O": 63, "Si": 18}, "density_g_per_cm3": 2.616, "youngs_modulus_gpa": 87.491, "mean_coordination": 4.139, "mean_bond_length_angstrom": 1.712, "formation_energy_ev_per_atom": -3.031, "static_dielectric_constant": 5.885, "refractive_index": 1.562, "tauc_gap_ev": 6.048, "bulk_modulus_gpa": 61.807, "shear_modulus_gpa": 34.607, "electronic_dielectric_constant": 2.408, "hse06_gap_between_levels_at_gamma_ev": 5.154, "failures": [], "structure_from_the_learned_potential": {"cubic_cell_side_angstrom": 10.85, "positions_angstrom": {"Al": [[2.222, 0.766, 5.184], [10.121, 3.681, 8.485], [3.888, 7.675, 3.229], [0.357, 0.786, 2.781], [3.266, 1.689, 0.582], [2.06, 6.284, 4.131], [8.783, 4.17, 0.278], [0.763, 0.848, 8.146], [8.249, 9.507, 5.796], [7.064, 3.296, 9.373], [3.632, 6.146, 10.26], [9.074, 3.183, 3.457], [1.273, 3.542, 3.819], [7.42, 9.603, 0.371], [2.7, 4.656, 1.647], [4.048, 10.194, 1.53], [4.17, 2.493, 3.201], [1.037, 10.269, 0.018]], "O": [[3.228, 6.136, 2.76], [3.821, 7.872, 10.431], [10.234, 5.603, 0.337], [10.084, 8.3, 7.818], [0.132, 10.265, 9.251], [5.913, 8.305, 8.925], [7.549, 8.206, 1.335], [5.854, 4.016, 8.474], [0.722, 10.074, 3.285], [6.439, 5.887, 1.899], [10.231, 4.127, 6.879], [3.031, 9.031, 2.459], [9.72, 6.922, 2.612], [4.435, 1.7, 10.125], [4.396, 5.001, 0.583], [1.423, 4.913, 5.008], [2.064, 5.741, 0.208], [7.18, 8.491, 6.65], [5.416, 8.229, 2.794], [9.069, 4.412, 2.112], [2.939, 3.72, 3.243], [2.079, 1.117, 9.217], [3.95, 1.544, 7.474], [0.839, 4.873, 2.446], [0.418, 6.412, 6.484], [10.43, 3.599, 4.43], [2.363, 3.059, 0.92], [3.748, 1.897, 4.931], [6.041, 1.98, 6.031], [7.614, 0.063, 5.024], [0.011, 0.553, 0.97], [5.738, 6.29, 7.091], [4.148, 1.034, 2.147], [5.461, 9.774, 0.305], [4.534, 8.616, 6.772], [4.328, 4.038, 6.461], [0.841, 6.865, 9.125], [1.398, 1.7, 3.82], [5.425, 3.426, 2.415], [9.272, 2.514, 0.252], [7.496, 7.194, 3.853], [8.947, 10.532, 7.546], [2.943, 10.036, 5.242], [1.149, 0.876, 6.51], [3.23, 7.443, 4.928], [4.024, 10.183, 8.961], [8.545, 2.005, 6.439], [9.475, 5.841, 4.897], [10.135, 1.851, 8.445], [0.865, 8.793, 0.945], [9.398, 8.59, 4.872], [6.932, 3.952, 0.262], [0.614, 4.214, 9.399], [8.486, 9.328, 9.847], [9.648, 1.647, 2.69], [1.11, 7.539, 3.419], [8.644, 4.202, 9.319], [7.598, 2.639, 4.084], [3.747, 5.608, 8.632], [8.088, 0.219, 1.017], [1.893, 8.402, 7.144], [2.66, 10.797, 0.533], [7.51, 1.659, 8.888]], "Si": [[7.432, 1.632, 5.307], [0.743, 5.605, 10.128], [4.545, 2.438, 6.284], [3.098, 8.678, 6.063], [0.633, 7.468, 7.618], [9.316, 1.196, 1.1], [9.088, 7.204, 4.131], [6.752, 7.388, 2.436], [10.681, 5.04, 5.676], [10.283, 5.561, 2.017], [9.572, 9.5, 8.735], [4.901, 5.014, 7.682], [5.875, 7.896, 7.318], [4.759, 9.012, 9.809], [1.318, 8.815, 2.496], [3.68, 0.932, 8.933], [5.781, 4.535, 1.334], [8.675, 1.31, 7.862]]}}, "structure_relaxed_by_dft": {"cubic_cell_side_angstrom": 10.826, "positions_angstrom": {"Al": [[2.218, 0.776, 5.179], [10.099, 3.671, 8.473], [3.888, 7.65, 3.22], [0.33, 0.757, 2.797], [3.233, 1.672, 0.569], [2.079, 6.261, 4.176], [8.764, 4.163, 0.272], [0.774, 0.864, 8.151], [8.249, 9.512, 5.803], [7.035, 3.283, 9.354], [3.619, 6.139, 10.252], [9.045, 3.184, 3.452], [1.263, 3.518, 3.797], [7.395, 9.589, 0.356], [2.689, 4.644, 1.652], [4.03, 10.155, 1.533], [4.161, 2.472, 3.188], [1.018, 10.206, 0.04]], "O": [[3.214, 6.112, 2.772], [3.789, 7.867, 10.429], [10.209, 5.584, 0.328], [10.094, 8.286, 7.789], [0.143, 10.249, 9.236], [5.893, 8.262, 8.921], [7.548, 8.181, 1.302], [5.835, 4.019, 8.455], [0.695, 10.024, 3.297], [6.442, 5.87, 1.918], [10.204, 4.181, 6.89], [3.007, 8.996, 2.462], [9.699, 6.926, 2.592], [4.444, 1.684, 10.122], [4.389, 5.006, 0.592], [1.439, 4.864, 5.004], [2.055, 5.736, 0.221], [7.214, 8.47, 6.669], [5.402, 8.229, 2.753], [9.042, 4.405, 2.108], [2.926, 3.692, 3.225], [2.094, 1.148, 9.205], [3.963, 1.544, 7.455], [0.826, 4.842, 2.436], [0.474, 6.432, 6.41], [10.397, 3.599, 4.432], [2.353, 3.061, 0.894], [3.733, 1.894, 4.916], [6.03, 2.024, 6.019], [7.565, 0.063, 5.016], [10.82, 0.517, 0.986], [5.724, 6.285, 7.065], [4.116, 1.019, 2.143], [5.448, 9.753, 0.305], [4.571, 8.638, 6.742], [4.285, 4.05, 6.447], [0.846, 6.826, 9.084], [1.377, 1.684, 3.818], [5.418, 3.407, 2.414], [9.272, 2.512, 0.252], [7.487, 7.223, 3.845], [8.943, 10.508, 7.503], [2.932, 10.025, 5.227], [1.16, 0.896, 6.515], [3.256, 7.431, 4.932], [4.018, 10.161, 8.934], [8.538, 2.004, 6.404], [9.464, 5.847, 4.873], [10.111, 1.848, 8.422], [0.842, 8.73, 0.961], [9.402, 8.603, 4.87], [6.914, 3.944, 0.26], [0.62, 4.179, 9.394], [8.468, 9.321, 9.811], [9.618, 1.646, 2.693], [1.104, 7.494, 3.458], [8.617, 4.178, 9.293], [7.561, 2.649, 4.062], [3.731, 5.617, 8.618], [8.046, 0.228, 1.017], [1.939, 8.392, 7.158], [2.64, 10.749, 0.527], [7.483, 1.649, 8.85]], "Si": [[7.403, 1.64, 5.286], [0.746, 5.58, 10.104], [4.526, 2.453, 6.266], [3.124, 8.676, 6.055], [0.665, 7.455, 7.583], [9.288, 1.194, 1.1], [9.084, 7.221, 4.12], [6.749, 7.384, 2.419], [10.667, 5.033, 5.649], [10.256, 5.553, 2.011], [9.563, 9.48, 8.704], [4.881, 5.016, 7.661], [5.888, 7.886, 7.306], [4.74, 8.992, 9.791], [1.302, 8.764, 2.515], [3.691, 0.938, 8.914], [5.772, 4.525, 1.339], [8.656, 1.309, 7.829]]}}, "run_times": ["melt and quench on the learned potential PET-MAD-S 1.6 (with VASP's single points, to correct its pressure), 3 runs (102 atoms): 4,038 to 9,279 s each on 4 vCPUs (AMD EPYC, Intel Xeon).", "r²SCAN+rVV10 relaxation in VASP, 6 runs (99 to 102 atoms): 262 to 566 s each on 16 vCPUs (AMD EPYC).", "r²SCAN response to a field in VASP, 4 runs (99 to 102 atoms): 752 to 1,686 s each on 16 vCPUs (AMD EPYC, Intel Xeon).", "r²SCAN+rVV10 force constants in VASP, 4 runs (99 to 102 atoms): 439 to 627 s each on 16 vCPUs (AMD EPYC, Intel Xeon).", "r²SCAN+rVV10 elastic constants in VASP, with no result: 1,181 s on 16 vCPUs (AMD EPYC).", "HSE06 levels in VASP, 4 runs (99 to 102 atoms): 114 to 132 s each on 16 vCPUs (AMD EPYC, Intel Xeon).", "r²SCAN optical spectrum in VASP, 4 runs (99 to 102 atoms): 387 to 693 s each on 16 vCPUs (AMD EPYC, Intel Xeon).", "melt and quench on the learned potential PET-MAD-S 1.6, 3 runs (99 to 102 atoms): 3,425 to 7,322 s each on 4 vCPUs (AMD EPYC, Intel Xeon).", "r²SCAN+rVV10 elastic constants in VASP, 5 runs (99 to 102 atoms): 622 to 1,305 s each on 16 vCPUs (AMD EPYC, Intel Xeon).", "r²SCAN response to a field in VASP (again, by damped steps, as the Born charges had missed their sum rule) (102 atoms): 2,547 s on 16 vCPUs (AMD EPYC)."]}